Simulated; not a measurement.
{"formula": "LaMgInSe3", "space_group": "Cmcm", "property": "spin–orbit splittings at the band edges", "method": {"name": "r²SCAN with spin–orbit coupling", "program": "dft", "known_error": "In our tests on 11 semiconductors with no atom heavier than tellurium, r²SCAN's split-off energies were typically 5% under the measured ones (in Carrier and Wei, arXiv:cond-mat/0403409), while its gaps are usually too narrow, and its spin splittings have had only one test against measurement (Sakano et al., arXiv:1205.3005)."}, "notes": ["The bands, and so the gap, were made self-consistent with spin–orbit coupling, with no atom moved.", "The crystal has an inversion, which with time reversal keeps every level twofold, so no band's spins are split.", "Coordinates of k are in the reciprocal axes of the conventional cell.", "The remaining notes are on the crystal's structure and ground state.", "The gap in r²SCAN+rVV10 is typically 20 to 30% too narrow, by our tests."], "values": {"r²SCAN_gap_without_the_coupling_eV": 1.96, "r²SCAN_gap_with_the_coupling_eV": 1.94, "valence_top_at": "Γ", "conduction_bottom_at": "zone-boundary point k = (0, 1, 0)", "valence_spin_splitting_meV": 0, "valence_spin_splitting_coefficient_α_eV_Å": 0, "conduction_spin_splitting_meV": 0, "conduction_spin_splitting_coefficient_α_eV_Å": 0}, "structure": {"cell": {"a": 4.379, "b": 13.815, "c": 11.713}, "sites": [["La", "4a", 0, 0, 0], ["Mg", "4c", 0, 0.4617, 0.25], ["In", "4c", 0, 0.751, 0.25], ["Se", "4c", 0, 0.0669, 0.25], ["Se", "8f", 0, 0.3632, 0.068]], "relaxed_in": "r²SCAN+rVV10", "starting_structure": "a calculated one from the Open Quantum Materials Database"}, "ground_state": {"method": "r²SCAN+rVV10", "program": "dft", "energy_above_hull_meV_per_atom": 161, "magnetic_order": "none"}, "notes_on_the_results": {"notes": ["Without the coupling, neither edge is a threefold level that lies clear of the other bands, so no split-off energy is given."]}, "run_times": {"this_property": ["r²SCAN single point, 2 runs (12 atoms): 12 s (24 k-points) and 24 s (108 k-points) on 4 vCPUs (AMD EPYC).", "r²SCAN single point with band energies (12 atoms, 24 k-points, bands at 57 k-points): 12 s on 16 vCPUs (AMD EPYC).", "r²SCAN single point with band energies, 2 runs (12 atoms, 24 k-points, bands at 8 k-points): 11 to 13 s each on 4 vCPUs (AMD EPYC).", "r²SCAN+SOC single point with band energies (12 atoms, 24 k-points, with a search for the band edges over many further k-points): 15 s on 16 vCPUs (AMD EPYC).", "Together these used 11 vCPU-minutes."]}}